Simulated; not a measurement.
{"formula": "MnPt2Cu5", "space_group": "Pbam", "property": "electric field gradients and quadrupole couplings", "method": {"name": "r²SCAN", "program": "dft", "known_error": "These runs use the DFT code's usual PAW data, as the ground state did."}, "notes": ["The gradients are for atoms at rest. Vzz is the tensor's principal value of largest size. A coupling is the size of eQVzz/h, for the isotope's tabulated quadrupole moment Q (Stone, IAEA, INDC(NDS)-0833, 2021). A site's number counts its element's sites in the structure's order.", "Spin–orbit coupling is left out, which can move the gradients at and beside Pt. In our tests it moved some heavy elements' by next to nothing, and Bi's in Bi₂Se₃ by over half.", "We haven't compared a gradient at Pt with measurement, so the known error doesn't cover it.", "The gradients are those of the magnetic state, whose order, uneven filling of the orbitals or slight distortion can give a site a gradient or an asymmetry that the structure's symmetry forbids. Where it makes a site's atoms differ, the largest is given. An NQR line leaves out the hyperfine field of that order, which would split it.", "The remaining notes are on the crystal's structure and ground state.", "r²SCAN can give a metal moments that are too large, or that the real one lacks, and can choose the wrong order."], "caution": "Some of these results are doubtful; see the notes after them.", "values": {"sites": {"Mn": {"Vzz_1e21_V_per_m2": 4.81, "asymmetry": 0.07, "isotope": "55Mn", "quadrupole_coupling_size_MHz": 38.4, "highest_NQR_line_MHz": 11.5}, "Pt": {"Vzz_1e21_V_per_m2": -1.55, "asymmetry": 0.16, "Vzz_axis": "at 40° to its shortest bond (to Cu)"}, "Cu1": {"Vzz_1e21_V_per_m2": 3.96, "asymmetry": 0.08, "isotope": "63Cu", "quadrupole_coupling_size_MHz": 21.1, "highest_NQR_line_MHz": 10.6}, "Cu2": {"Vzz_1e21_V_per_m2": 3.43, "asymmetry": 0.07, "isotope": "63Cu", "quadrupole_coupling_size_MHz": 18.2, "highest_NQR_line_MHz": 9.12}, "Cu3": {"Vzz_1e21_V_per_m2": 3.51, "asymmetry": 0.19, "isotope": "63Cu", "quadrupole_coupling_size_MHz": 18.7, "highest_NQR_line_MHz": 9.4}}}, "structure": {"cell": {"a": 5.267, "b": 10.522, "c": 3.713}, "sites": [["Mn", "2a", 0, 0, 0], ["Pt", "4h", 0.252, 0.1247, 0.5], ["Cu", "2c", 0, 0.5, 0], ["Cu", "4g", 0.0038, 0.2514, 0], ["Cu", "4h", 0.2469, 0.372, 0.5]], "relaxed_in": "r²SCAN", "starting_structure": "a calculated one from the Alexandria database"}, "ground_state": {"method": "r²SCAN", "program": "dft", "energy_above_hull_meV_per_atom": 22, "magnetic_order": "antiferromagnetic"}, "notes_on_the_results": {"notes": ["At Pt, a coarser mesh of k-points changes the gradient by 15%.", "By Löwdin's projections in the DFT code, Pt's d orbitals hold 9.25 electrons, and dxy + dx²−y² − (dxz + dyz)/2 − dz² is −0.01, with z along the axis of Vzz. These counts move charge from anions to cations, so they compare only between sites with like neighbours, and to about 0.03 electron. A positive imbalance makes Vzz more positive, but uneven p orbitals, which aren't counted, often outweigh it.", "The gradient at Pt is what is left of large parts that cancel.", "At Mn, Cu1, Cu2 and Cu3, a coarser mesh of k-points may change the gradient by up to a quarter, or by 0.04 × 10²¹ V/m² where it is small."]}, "run_times": {"this_property": ["r²SCAN single point with electric field gradients (16 atoms, 900 k-points, spin-polarised): 3.4 min on 16 vCPUs (Intel Xeon).", "r²SCAN single point with electric field gradients on a coarser k-mesh as a check (16 atoms, 420 k-points, spin-polarised): 59 s on 16 vCPUs (Intel Xeon).", "r²SCAN single point (16 atoms, 420 k-points, spin-polarised): 1.9 min on 16 vCPUs (Intel Xeon).", "Together these used 1.7 vCPU-hours."]}}